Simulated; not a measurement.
{"formula": "C11H12N2O4S", "space_group": "P-1", "property": "orbital make-up of the electronic states", "method": {"name": "r²SCAN+rVV10, with Löwdin's projections of the states", "program": "our DFT code", "known_error": "In our tests on 61 crystals, our DFT code and VASP agreed within 0.05 eV on a centre and 1 point on a share nine times in ten, but another choice of orbitals often changes a share by 10 to 60% of itself, and typically moves a centre by 0.1 eV, or by 0.3 for an early metal's d and 0.7 for a metal's p."}, "notes": ["Our DFT code projects the states on free atoms' orbitals, made orthogonal by Löwdin's method, and our own script averages over energy, so counts and shares are approximate.", "A shell's centre is the mean energy of the middle 80% of its filled states, over all its element's atoms, and its marks are the means around their 10% and 90% points. Its count includes its share of the bonds, so a formally empty shell has one too.", "Energies are from the valence-band top, and states are counted down to −12 eV. A shell may have gaps between its marks, so its centre is a mean and needn't be a level. Weight in a distant band can pull a mark far out, and the centre too.", "The shares of the highest filled and the lowest empty state are means over any states that are degenerate with them. Those within 0.3 eV can differ, since a flatter band nearby can outweigh that state.", "The rest of the states lies in shells that aren't named, such as most elements' outer s, or in no orbital, as between the atoms.", "The remaining notes are on the crystal's structure and ground state.", "In a crystal of molecules, the gap in r²SCAN+rVV10 was typically 35 to 45% narrower than by G₀W₀ in our tests."], "caution": "Some of these results are doubtful; see the notes after them.", "structure": {"cell": {"a": 8.132, "b": 8.766, "c": 8.872, "alpha": 95.07, "beta": 105.9, "gamma": 113.71}, "sites": [["C", "2i", 0.044, 0.4329, 0.2719], ["C", "2i", 0.075, 0.8243, 0.6273], ["C", "2i", 0.1198, 0.2379, 0.4987], ["C", "2i", 0.1284, 0.1063, 0.8907], ["C", "2i", 0.1716, 0.8401, 0.9202], ["C", "2i", 0.1916, 0.2803, 0.9418], ["C", "2i", 0.2346, 0.4888, 0.4052], ["C", "2i", 0.2315, 0.0236, 0.9681], ["C", "2i", 0.3585, 0.3751, 0.0727], ["C", "2i", 0.3921, 0.1209, 0.1045], ["C", "2i", 0.4591, 0.2951, 0.1558], ["H", "2i", -0.0055, 0.0325, 0.7932], ["H", "2i", 0.0428, 0.5151, 0.6876], ["H", "2i", 0.0672, 0.4781, 0.1654], ["H", "2i", 0.106, 0.1956, 0.6084], ["H", "2i", 0.1541, 0.9627, 0.6607], ["H", "2i", 0.1096, 0.3417, 0.8806], ["H", "2i", 0.1591, 0.7757, 0.5782], ["H", "2i", 0.2094, 0.1909, 0.456], ["H", "2i", 0.3049, 0.6277, 0.4464], ["H", "2i", 0.3277, 0.4497, 0.36], ["H", "2i", 0.4086, 0.5114, 0.1129], ["H", "2i", 0.4135, 0.6328, 0.74], ["O", "2i", 0.2113, 0.4197, 0.5414], ["O", "2i", 0.249, 0.8664, 0.3028], ["O", "2i", 0.4898, 0.7824, 0.2597], ["O", "2i", 0.4918, 0.0431, 0.1918], ["N", "2i", 0.0553, 0.754, 0.7692], ["N", "2i", 0.2261, 0.7536, 0.0219], ["S", "2i", 0.357, 0.8502, 0.2037]], "relaxed_in": "r²SCAN+rVV10", "starting_structure": "a measured one from the Crystallography Open Database"}, "values": {"filled_shells": {"C 2p": {"electrons_per_atom": 2.8, "centre_eV": -5.15, "lower_mark_eV": -9.6, "upper_mark_eV": -1.3}, "H 1s": {"electrons_per_atom": 0.7, "centre_eV": -5.47, "lower_mark_eV": -10.1, "upper_mark_eV": -2.4}, "O 2p": {"electrons_per_atom": 4.6, "centre_eV": -4.06, "lower_mark_eV": -8.3, "upper_mark_eV": -1.2}, "N 2p": {"electrons_per_atom": 3.6, "centre_eV": -4.24, "lower_mark_eV": -10.2, "upper_mark_eV": -0.5}, "S 3p": {"electrons_per_atom": 1.4, "centre_eV": -7.56, "lower_mark_eV": -11.3, "upper_mark_eV": -3.7}}, "shares_within_0.3_eV_of_the_valence_band_top_percent": {"N 2p": 38, "O 2p": 28, "C 2p": 21, "H 1s": 10, "the rest": 3}, "shares_within_0.3_eV_of_the_conduction_band_bottom_percent": {"C 2p": 71, "N 2p": 18, "O 2p": 4, "H 1s": 2, "S 3p": 1, "the rest": 4}, "shares_of_the_highest_filled_state_percent": {"N 2p": 39, "O 2p": 30, "C 2p": 19, "H 1s": 9, "the rest": 3}, "shares_of_the_lowest_empty_state_percent": {"C 2p": 72, "N 2p": 18, "O 2p": 3, "H 1s": 2, "S 3p": 1, "the rest": 5}}, "ground_state": {"method": "r²SCAN+rVV10", "program": "our DFT code", "energy_above_hull_meV_per_atom": 262, "magnetic_order": "none"}, "notes_on_the_results": {"notes": ["What a shell has below the lowest energy that is counted, as in the 2s bands of N, O and F, is left out, so its count can be short. That limit may run through a band here, so the marks and centres of H 1s, N 2p and S 3p may depend on it.", "The remaining notes are on the crystal's structure and ground state.", "Its volume ends 7% smaller than in the measured structure from which it began. The calculation leaves out thermal and zero-point expansion."]}, "run_times": {"this_property": ["Our DFT code, r²SCAN+rVV10 single point with density of states (60 atoms, 48 k-points, 392-point k-mesh for the density of states): 2.3 min on 16 vCPUs (AMD EPYC)."]}}